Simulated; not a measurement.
{"formula": "PbAuF4", "space_group": "P-1", "property": "spin–orbit splittings at the band edges", "method": {"name": "r²SCAN with spin–orbit coupling", "program": "dft", "known_error": "In our tests on 11 semiconductors with no atom heavier than tellurium, r²SCAN's split-off energies were typically 5% under the measured ones (in Carrier and Wei, arXiv:cond-mat/0403409), while its gaps are usually too narrow, and its spin splittings have had only one test against measurement (Sakano et al., arXiv:1205.3005)."}, "notes": ["The bands, and so the gap, were made self-consistent with spin–orbit coupling, with no atom moved.", "The crystal has an inversion, which with time reversal keeps every level twofold, so no band's spins are split.", "Coordinates of k are in the reciprocal axes of the conventional cell.", "The remaining notes are on the crystal's structure and ground state.", "In our tests on compounds of Rh, Ir, Pd, Pt or Au with oxygen or a halogen, the gap in r²SCAN+rVV10 was typically 30 to 50% narrower than HSE06's, which may itself be too wide."], "caution": "The crystal's structure or ground state is in some doubt; see the notes after the results.", "values": {"r²SCAN_gap_without_the_coupling_eV": 1.58, "r²SCAN_gap_with_the_coupling_eV": 1.59, "valence_top_at": "zone-boundary point k = (0.5, 0, 0)", "conduction_bottom_at": "zone-boundary point k = (0.5, 0, 0)", "valence_spin_splitting_meV": 0, "valence_spin_splitting_coefficient_α_eV_Å": 0, "conduction_spin_splitting_meV": 0, "conduction_spin_splitting_coefficient_α_eV_Å": 0}, "structure": {"cell": {"a": 4.395, "b": 6.888, "c": 7.069, "alpha": 68.15, "beta": 74.3, "gamma": 78.77}, "sites": [["Pb", "2i", -0.1105, 0.348, 0.3504], ["Au", "2i", 0.3403, 0.0365, 0.8655], ["F", "2i", 0.0734, 0.0763, 0.6488], ["F", "2i", 0.1207, 0.2945, 0.9167], ["F", "2i", 0.3006, 0.501, 0.3869], ["F", "2i", 0.5333, 0.7814, 0.8074]], "relaxed_in": "r²SCAN+rVV10", "starting_structure": "a calculated one from the Alexandria database"}, "ground_state": {"method": "r²SCAN+rVV10", "program": "dft", "energy_above_hull_meV_per_atom": 18, "magnetic_order": "none"}, "notes_on_the_results": {"notes": ["Without the coupling, neither edge is a threefold level that lies clear of the other bands, so no split-off energy is given.", "The remaining notes are on the crystal's structure and ground state.", "The crystal's relaxation moved far from the starting structure.", "The crystal's strongest bonds, judged by their lengths, formed layers before its relaxation, and now form a three-dimensional network.", "Started from a learned potential's guess instead, DFT relaxes the crystal into another form, with space group P-1 and 15.81 Å³ per atom, which is 13 meV per atom lower, and which the energy above the hull doesn't count."]}, "run_times": {"this_property": ["r²SCAN single point (12 atoms, 60 k-points): 13 s on 4 vCPUs (Intel Xeon).", "r²SCAN single point (12 atoms, 225 k-points): 18 s on 16 vCPUs (Intel Xeon).", "r²SCAN single point with band energies (12 atoms, 60 k-points, bands at 179 k-points): 15 s on 16 vCPUs (Intel Xeon).", "r²SCAN single point with band energies (12 atoms, 60 k-points, bands at 22 k-points): 13 s on 4 vCPUs (Intel Xeon).", "r²SCAN+SOC single point with band energies (12 atoms, 60 k-points, with a search for the band edges over many further k-points): 7 s on 16 vCPUs (AMD EPYC).", "Together these used 12 vCPU-minutes."]}}